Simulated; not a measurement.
{"formula": "ErCo(CN)6", "space_group": "P6_3/mmc", "property": "lattice thermal conductivity", "of": {"temperature_K": 600}, "method": {"name": "the phonons' Boltzmann equation with three-phonon, four-phonon and isotope scattering, and wave-like tunnelling between branches, on forces from r²SCAN", "program": "Our DFT code, phono3py 4.13 and FourPhonon 1.3, with our own scripts for the force constants", "known_error": "In our tests near 300 K, some in PBEsol, crystals that were too anharmonic for this method or had imaginary modes came out at 0.3 to 4 times the measured value."}, "notes": ["Wavevectors q are in the reciprocal axes of the conventional cell.", "Our tests of these vibrations against measurement had no crystal with a partly filled 4f shell in the core.", "The remaining notes are on the crystal's structure and ground state.", "Er is calculated as trivalent, with its 4f electrons held in the core, so their moment and levels are left out. Its PAW file is pslibrary's, regenerated with an added f projector that was set by agreement with VASP.", "The gap in r²SCAN is usually too narrow, but the 4f levels that are left out, above all Pr's and Tb's, can really lie inside a wide gap, and make the real one narrower still.", "r²SCAN puts the magnetic metals Cr, Fe and Co too low in energy beside many of their compounds, so this crystal's energy above the hull may be too high."], "caution": "Some of these results are doubtful; see the notes after them.", "values": {"conductivity_W_per_m_K": null}, "structure": {"cell": {"a": 7.368, "c": 12.926}, "sites": [["Er", "2c", "1/3", "2/3", 0.25], ["Co", "2a", 0, 0, 0], ["C", "12k", 0.119, 0.238, 0.0838], ["N", "12k", 0.1921, 0.3842, 0.1369]], "relaxed_in": "r²SCAN", "starting_structure": "a measured one from the Crystallography Open Database"}, "ground_state": {"method": "r²SCAN", "program": "our DFT code", "energy_above_hull_meV_per_atom": 234, "magnetic_order_without_4f_moments": "none"}, "notes_on_the_results": {"notes": ["The conductivity isn't settled, since the calculation gives its phonons a mean width of 37.9% of their frequencies, counting none as over 100%, which is too wide for the method, whose limit is 8%. That width may be the method's error, since the crystal has stiff bonds, with phonons up to 2263 cm⁻¹, and where such bonds swing, as in a molecular ion, this method can overstate four-phonon scattering. Without four-phonon scattering, whose calculated rates are unsure once they are so high, the mean width would be 4.8%. The fitted force constants give no imaginary phonon.", "The solution itself came to 0.88 W/(m K), as a mean over directions. That and the figures below may be far off, and count as no values. In our tests, crystals that were too anharmonic mostly came out at 0.4 to 0.9 times their measured conductivities, but CuI at 4 times. The force constants were fitted to the forces in 46 randomly displaced supercells, with Born charges found by perturbation theory in our DFT code with r²SCAN.", "By direction, the solution came to 0.76 W/(m K) in the plane of a and b, and 1.12 along c.", "The heat capacity is 1.58 MJ/(m³ K). In displacements as large as classical thermal motion's, the cubic forces are 20% of the harmonic ones. The strongest bonds set that figure, which says little of a loosely held atom. Over all the modes, most of which carry little heat, the phonons' widths are on average 37.9% of their frequencies, and would be 4.8% without four-phonon scattering. Four-phonon collisions make 67% of the scattering of those that carry the heat.", "Half of the heat is carried by phonons below 51 cm⁻¹, and nine tenths below 107, in a spectrum that reaches 2263 and whose widest gap runs from 601 to 2210. Half is carried by free paths of over 3.1 nm, in modes that hold 0.92% of the heat capacity. Half is carried by phonons that are faster than 3.7 km/s, and half by those that live longer than 0.71 ps. These medians follow whichever modes still carry the heat, so more scattering can raise them.", "By frequency, in steps of 20 cm⁻¹ from zero, the shares of the heat are 5, 28, 27, 21, 7, 3, 2, 2 and 2%, with 4% above 180. By branch, counted from the lowest at each wavevector, the first 6 carry 22, 25, 8, 14, 7 and 4%, and the other 78 together 20%.", "These are the 8 modes with the largest shares of the heat on this mesh of 245 wavevectors, each with its number of equivalent wavevectors, its frequency, speed and lifetime, and their joint share: branch 2 at q = (1/7, 0, 1/5), ×12, 28 cm⁻¹, 4.0 km/s, 2.3 ps, 6.8%; branch 4 at q = (1/7, 0, 0), ×6, 41 cm⁻¹, 5.2 km/s, 2.0 ps, 6.3%; branch 1 at q = (1/7, 0, 2/5), ×12, 30 cm⁻¹, 4.2 km/s, 2.2 ps, 5.7%; branch 2 at q = (1/7, 0, 0), ×6, 33 cm⁻¹, 4.1 km/s, 2.3 ps, 4.5%; branch 5 at q = (1/7, 0, 1/5), ×12, 60 cm⁻¹, 5.5 km/s, 0.71 ps, 3.9%; branch 1 at q = (1/7, 0, 1/5), ×12, 20 cm⁻¹, 3.5 km/s, 1.4 ps, 3.1%; branch 2 at q = (2/7, 1/7, 2/5), ×24, 52 cm⁻¹, 4.1 km/s, 0.65 ps, 2.7%; branch 2 at q = (0, 0, 1/5), ×2, 24 cm⁻¹, 4.5 km/s, 4.5 ps, 2.4%. The modes nearest Γ also stand for the longer waves that the mesh misses, so their shares, and those of the lowest frequencies, depend on the mesh. The four-phonon rates are sampled at random, so the lifetime and share of a mode that is scattered mostly that way can be far off.", "It would be 108% higher without four-phonon scattering, the same with one isotope of each element, and the same by relaxation times, which treat every collision as resisting the flow. Tunnelling between modes gives 67% of it, or 0.59 W/(m K), which is left out of the shares of the heat above. Our own correction for the longest sound waves, which phono3py's mesh samples poorly, gives 4% of the conductivity. In grains of 100 nm, whose walls scatter every phonon, it is 0.86 W/(m K), or 98% as much. That includes 0.59 W/(m K) of tunnelling, which was calculated again with the walls' scattering added to the modes' widths. Of the heat in those grains, tunnelling aside, half is carried below 52 cm⁻¹ and nine tenths below 115, and the lowest three branches carry 54%. With tunnelling, the conductivity within such a grain is 0.75 W/(m K) along a, 0.75 along b and 1.10 along c. Tunnelling isn't calculated again for the mean values without four-phonon scattering and with one isotope of each element, but is held at 0.59 W/(m K).", "By the fitted force constants, the lowest optical mode at Γ is 29 cm⁻¹, moving the atoms mostly perpendicular to c, with 73% of its kinetic energy on N and 27% on C; and the lowest mode of the waves that double the cell, at M, is 34 cm⁻¹, moving the atoms mostly perpendicular to c, with 43% of its kinetic energy on Er, 23% on N, 18% on C and 16% on Co. Under 40 cm⁻¹ the fit can be off by tens of cm⁻¹, and can hide a weak instability. A mode can be low because its atoms are heavy, so these shares needn't show which atom is held most loosely.", "At 600 K its phonons are strongly damped. Heat then also shifts their frequencies, which is left out, and can change the value by a third or more. The widths and the four-phonon share may be too high, and the conductivity too low, since the crystal has stiff bonds, with phonons up to 2263 cm⁻¹, and where such bonds swing, as in a molecular ion, this method can overstate four-phonon scattering. The 4f levels of Er, which scatter phonons and hold heat in a real crystal, are left out.", "A separate calculation of its harmonic spectrum, by frozen waves, found no imaginary mode at its own wavevectors."]}, "run_times": {"this_property": ["Drawing of randomly displaced supercells: 2 s on 4 vCPUs (AMD EPYC).", "Our DFT code, r²SCAN single point, 48 runs: from 6 s (84 atoms, 2 k-points) to 67 s (140 atoms, 4 k-points) on 16 vCPUs, summing to 14 min.", "Our DFT code, r²SCAN single point, 2 runs (84 atoms, 1 k-point): 26 to 28 s each on 4 vCPUs (Intel Xeon).", "Our DFT code, r²SCAN DFPT permittivity and Born charges with their ground state (28 atoms, 18 k-points): 41 s on 16 vCPUs (AMD EPYC).", "phono3py and FourPhonon, phonon Boltzmann transport with three-phonon scattering and randomly sampled four-phonon processes, after a fit of force constants to given forces (28 atoms, 245 three-phonon q-points): 6.4 min on 16 vCPUs (AMD EPYC).", "Together these used 5.6 vCPU-hours."]}}